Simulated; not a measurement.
{"formula": "SrS2", "space_group": "I4/mcm", "property": "self-trapping of a carrier as a small polaron", "of": {"carrier": "hole"}, "method": {"name": "r²SCAN supercell at one k-point, searched from several distortions in PBEsol, with the carrier's self-interaction avoided by taking its energy from an orbital of the distorted, neutral cell and its forces from a run with a twentieth of it", "program": "VASP 6.6.1, with our DFT code for the permittivities", "known_error": "In 34 cases in oxides and halides, of which only three were free holes, it agreed with measurement on whether a carrier traps itself."}, "notes": ["A starting distortion around a single atom was calculated for S, and for no other element.", "The remaining notes are on the crystal's structure and ground state.", "The measured crystal that matches it was made under high pressure, and may be only metastable at normal pressure.", "The gap in r²SCAN is typically 20 to 30% too narrow, by our tests."], "caution": "The crystal's structure or ground state is in some doubt; see the notes after the results.", "values": {"trapping_energy_eV": 0.0}, "structure": {"cell": {"a": 6.128, "c": 7.683}, "sites": [["Sr", "4a", 0, 0, 0.25], ["S", "8h", 0.1218, 0.6218, 0]], "relaxed_in": "r²SCAN", "starting_structure": "a measured one from the Crystallography Open Database"}, "ground_state": {"method": "r²SCAN", "program": "our DFT code", "energy_above_hull_meV_per_atom": 22, "magnetic_order": "none"}, "notes_on_the_results": {"notes": ["The supercell has 48 atoms, and its images lie 11.6 Å apart. In that cell, at one mean-value k-point, away from Γ, VASP relaxed four starting distortions with PBEsol, in which none bound the hole, and then the likeliest of them with r²SCAN. In r²SCAN, at that k-point, the undistorted cell's highest filled orbital is 95% on S, counting only what lies within spheres about the atoms.", "No self-trapped hole was found. From the likeliest starting structure it spread too far to count as localised in both functionals, even when the forces that it exerts on the atoms were artificially increased. So the trapping energy is given as 0. A large polaron, wider than the cell, isn't ruled out.", "The remaining notes are on the crystal's structure and ground state.", "Only estimates put some other structures of this formula higher, so one may still be lower. They rest partly on a stored DFT result in ABINIT's r²SCAN, shifted by a fit to the scale of our DFT code's r²SCAN, and partly on a structure that a learned potential relaxed, and DFT didn't."]}, "run_times": {"this_property": ["Our DFT code, r²SCAN single point (6 atoms, 75 k-points): 6 s on 4 vCPUs (Intel Xeon Platinum 8259CL).", "Our DFT code, r²SCAN DFPT Γ-point phonons, permittivity and Born charges with their ground state (6 atoms, 5×5×5 k-mesh, further k-points of its own for the field's response): 10 s on 16 vCPUs (AMD EPYC).", "pydefect, finite-size charge corrections: 3 s on 4 vCPUs (AMD EPYC)."]}}